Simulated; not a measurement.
{"formula": "TiNb2O7", "space_group": "Cm", "property": "Raman spectrum", "method": {"name": "harmonic modes at Γ, from force constants, Born charges and Raman tensors by perturbation theory in r²SCAN, with Placzek's formula for a powder's areas at 532 nm and 300 K, off resonance", "program": "The DFT code, with our own scripts for the modes, their symmetries and their areas", "known_error": "In our tests on 40 insulators, half of 110 measured Raman lines were met within 1.4%, and nine in ten within 7%; none of those crystals had an imaginary mode at Γ."}, "notes": ["Strongest means of largest area. Widths aren't calculated, and a narrow line may stand taller.", "A mode whose frequency is imaginary or zero has no Raman strength.", "Only a few kinds of bond are examined in naming a mode's motion, so it may also stretch others.", "Polar modes are given at their transverse frequencies, with only the Raman area that is scattered within about 15 cm⁻¹ of those. Their longitudinal and oblique waves scatter at other frequencies, and are left out of the lines, the total and the shares.", "A negative frequency is an imaginary one.", "Stability away from Γ wasn't calculated.", "The remaining notes are on the crystal's structure and ground state.", "The gap in r²SCAN is typically 20 to 30% too narrow, by our tests."], "caution": "Some of these results are doubtful; see the notes after them.", "values": {"lines_allowed_by_symmetry": 87, "strongest_line_cm-1": null, "strongest_line_percent_of_area": null, "strongest_line_efficiency_1e-9_per_cm_per_sr": null, "total_efficiency_1e-9_per_cm_per_sr": null, "lines": [{"frequency_cm-1": -396, "symmetry": "A″", "area_percent_of_strongest": null, "kinetic_energy_and_motion": "Ti 53%, O 47%; stretches Ti–O"}, {"frequency_cm-1": 61, "symmetry": "A″", "area_percent_of_strongest": null, "kinetic_energy_and_motion": "Nb 59%, O 28%"}, {"frequency_cm-1": 74, "symmetry": "A′", "area_percent_of_strongest": null, "kinetic_energy_and_motion": "Nb 60%, O 26%"}, {"frequency_cm-1": 86, "symmetry": "A′", "area_percent_of_strongest": null, "kinetic_energy_and_motion": "Nb 71%, Ti 17%"}, {"frequency_cm-1": 86, "symmetry": "A″", "area_percent_of_strongest": null, "kinetic_energy_and_motion": "Nb 76%, O 16%"}, {"frequency_cm-1": 95, "symmetry": "A″", "area_percent_of_strongest": null, "kinetic_energy_and_motion": "Nb 57%, O 31%"}, {"frequency_cm-1": 97, "symmetry": "A′", "area_percent_of_strongest": null, "kinetic_energy_and_motion": "Nb 55%, O 27%, Ti 18%"}, {"frequency_cm-1": 108, "symmetry": "A′", "area_percent_of_strongest": null, "kinetic_energy_and_motion": "O 43%, Nb 42%"}, {"frequency_cm-1": 113, "symmetry": "A″", "area_percent_of_strongest": null, "kinetic_energy_and_motion": "Nb 67%, O 17%, Ti 16%"}, {"frequency_cm-1": 126, "symmetry": "A′", "area_percent_of_strongest": null, "kinetic_energy_and_motion": "O 66%, Nb 29%"}, {"frequency_cm-1": 130, "symmetry": "A′", "area_percent_of_strongest": null, "kinetic_energy_and_motion": "O 79%"}, {"frequency_cm-1": 131, "symmetry": "A″", "area_percent_of_strongest": null, "kinetic_energy_and_motion": "Nb 90%"}, {"frequency_cm-1": 141, "symmetry": "A″", "area_percent_of_strongest": null, "kinetic_energy_and_motion": "Nb 40%, Ti 35%, O 25%"}, {"frequency_cm-1": 150, "symmetry": "A′", "area_percent_of_strongest": null, "kinetic_energy_and_motion": "O 80%"}, {"frequency_cm-1": 160, "symmetry": "A′", "area_percent_of_strongest": null, "kinetic_energy_and_motion": "O 52%, Nb 46%"}, {"frequency_cm-1": 160, "symmetry": "A″", "area_percent_of_strongest": null, "kinetic_energy_and_motion": "Nb 51%, Ti 35%"}, {"frequency_cm-1": 178, "symmetry": "A″", "area_percent_of_strongest": null, "kinetic_energy_and_motion": "Ti 53%, Nb 24%, O 24%"}, {"frequency_cm-1": 186, "symmetry": "A′", "area_percent_of_strongest": null, "kinetic_energy_and_motion": "O 65%, Nb 32%"}, {"frequency_cm-1": 192, "symmetry": "A′", "area_percent_of_strongest": null, "kinetic_energy_and_motion": "O 71%, Nb 18%"}, {"frequency_cm-1": 198, "symmetry": "A″", "area_percent_of_strongest": null, "kinetic_energy_and_motion": "O 94%"}, {"frequency_cm-1": 217, "symmetry": "A″", "area_percent_of_strongest": null, "kinetic_energy_and_motion": "O 94%"}, {"frequency_cm-1": 220, "symmetry": "A′", "area_percent_of_strongest": null, "kinetic_energy_and_motion": "O 52%, Nb 44%"}, {"frequency_cm-1": 221, "symmetry": "A′", "area_percent_of_strongest": null, "kinetic_energy_and_motion": "O 60%, Nb 38%"}, {"frequency_cm-1": 224, "symmetry": "A′", "area_percent_of_strongest": null, "kinetic_energy_and_motion": "O 53%, Nb 42%"}, {"frequency_cm-1": 226, "symmetry": "A″", "area_percent_of_strongest": null, "kinetic_energy_and_motion": "O 98%"}, {"frequency_cm-1": 231, "symmetry": "A′", "area_percent_of_strongest": null, "kinetic_energy_and_motion": "O 70%, Nb 22%"}, {"frequency_cm-1": 237, "symmetry": "A′", "area_percent_of_strongest": null, "kinetic_energy_and_motion": "O 62%, Ti 21%, Nb 17%"}, {"frequency_cm-1": 241, "symmetry": "A″", "area_percent_of_strongest": null, "kinetic_energy_and_motion": "O 71%, Ti 21%"}, {"frequency_cm-1": 242, "symmetry": "A′", "area_percent_of_strongest": null, "kinetic_energy_and_motion": "O 71%, Nb 21%"}, {"frequency_cm-1": 252, "symmetry": "A″", "area_percent_of_strongest": null, "kinetic_energy_and_motion": "O 89%"}, {"frequency_cm-1": 256, "symmetry": "A′", "area_percent_of_strongest": null, "kinetic_energy_and_motion": "O 86%"}, {"frequency_cm-1": 257, "symmetry": "A′", "area_percent_of_strongest": null, "kinetic_energy_and_motion": "O 73%, Nb 16%"}, {"frequency_cm-1": 257, "symmetry": "A″", "area_percent_of_strongest": null, "kinetic_energy_and_motion": "O 95%"}, {"frequency_cm-1": 259, "symmetry": "A′", "area_percent_of_strongest": null, "kinetic_energy_and_motion": "O 80%"}, {"frequency_cm-1": 260, "symmetry": "A″", "area_percent_of_strongest": null, "kinetic_energy_and_motion": "O 92%"}, {"frequency_cm-1": 261, "symmetry": "A′", "area_percent_of_strongest": null, "kinetic_energy_and_motion": "Nb 53%, O 41%"}, {"frequency_cm-1": 267, "symmetry": "A′", "area_percent_of_strongest": null, "kinetic_energy_and_motion": "O 70%, Ti 17%"}, {"frequency_cm-1": 269, "symmetry": "A″", "area_percent_of_strongest": null, "kinetic_energy_and_motion": "O 92%"}, {"frequency_cm-1": 270, "symmetry": "A′", "area_percent_of_strongest": null, "kinetic_energy_and_motion": "O 85%"}, {"frequency_cm-1": 275, "symmetry": "A′", "area_percent_of_strongest": null, "kinetic_energy_and_motion": "O 80%"}, {"frequency_cm-1": 278, "symmetry": "A″", "area_percent_of_strongest": null, "kinetic_energy_and_motion": "O 85%"}, {"frequency_cm-1": 284, "symmetry": "A′", "area_percent_of_strongest": null, "kinetic_energy_and_motion": "O 55%, Nb 23%, Ti 22%"}, {"frequency_cm-1": 287, "symmetry": "A′", "area_percent_of_strongest": null, "kinetic_energy_and_motion": "O 60%, Nb 25%"}, {"frequency_cm-1": 288, "symmetry": "A″", "area_percent_of_strongest": null, "kinetic_energy_and_motion": "O 97%"}, {"frequency_cm-1": 296, "symmetry": "A′", "area_percent_of_strongest": null, "kinetic_energy_and_motion": "O 69%, Nb 17%"}, {"frequency_cm-1": 300, "symmetry": "A″", "area_percent_of_strongest": null, "kinetic_energy_and_motion": "O 94%"}, {"frequency_cm-1": 300, "symmetry": "A′", "area_percent_of_strongest": null, "kinetic_energy_and_motion": "O 74%, Nb 21%"}, {"frequency_cm-1": 305, "symmetry": "A′", "area_percent_of_strongest": null, "kinetic_energy_and_motion": "O 73%"}, {"frequency_cm-1": 311, "symmetry": "A′", "area_percent_of_strongest": null, "kinetic_energy_and_motion": "O 67%, Ti 19%"}, {"frequency_cm-1": 320, "symmetry": "A′", "area_percent_of_strongest": null, "kinetic_energy_and_motion": "O 56%, Ti 30%"}, {"frequency_cm-1": 328, "symmetry": "A′", "area_percent_of_strongest": null, "kinetic_energy_and_motion": "O 64%, Ti 20%, Nb 16%"}, {"frequency_cm-1": 333, "symmetry": "A′", "area_percent_of_strongest": null, "kinetic_energy_and_motion": "O 82%"}, {"frequency_cm-1": 350, "symmetry": "A′", "area_percent_of_strongest": null, "kinetic_energy_and_motion": "O 85%"}, {"frequency_cm-1": 352, "symmetry": "A″", "area_percent_of_strongest": null, "kinetic_energy_and_motion": "O 90%"}, {"frequency_cm-1": 353, "symmetry": "A′", "area_percent_of_strongest": null, "kinetic_energy_and_motion": "O 85%"}, {"frequency_cm-1": 373, "symmetry": "A′", "area_percent_of_strongest": null, "kinetic_energy_and_motion": "O 75%"}, {"frequency_cm-1": 383, "symmetry": "A′", "area_percent_of_strongest": null, "kinetic_energy_and_motion": "O 77%"}, {"frequency_cm-1": 409, "symmetry": "A′", "area_percent_of_strongest": null, "kinetic_energy_and_motion": "O 65%, Nb 22%"}, {"frequency_cm-1": 424, "symmetry": "A′", "area_percent_of_strongest": null, "kinetic_energy_and_motion": "O 75%"}, {"frequency_cm-1": 424, "symmetry": "A″", "area_percent_of_strongest": null, "kinetic_energy_and_motion": "O 95%; stretches Ti–O"}, {"frequency_cm-1": 440, "symmetry": "A′", "area_percent_of_strongest": null, "kinetic_energy_and_motion": "O 85%"}, {"frequency_cm-1": 458, "symmetry": "A″", "area_percent_of_strongest": null, "kinetic_energy_and_motion": "O 90%; stretches Ti–O and Nb–O"}, {"frequency_cm-1": 458, "symmetry": "A′", "area_percent_of_strongest": null, "kinetic_energy_and_motion": "O 77%"}, {"frequency_cm-1": 462, "symmetry": "A′", "area_percent_of_strongest": null, "kinetic_energy_and_motion": "O 80%"}, {"frequency_cm-1": 476, "symmetry": "A′", "area_percent_of_strongest": null, "kinetic_energy_and_motion": "O 83%"}, {"frequency_cm-1": 485, "symmetry": "A′", "area_percent_of_strongest": null, "kinetic_energy_and_motion": "O 80%"}, {"frequency_cm-1": 501, "symmetry": "A′", "area_percent_of_strongest": null, "kinetic_energy_and_motion": "O 67%, Ti 19%"}, {"frequency_cm-1": 505, "symmetry": "A′", "area_percent_of_strongest": null, "kinetic_energy_and_motion": "O 75%"}, {"frequency_cm-1": 508, "symmetry": "A″", "area_percent_of_strongest": null, "kinetic_energy_and_motion": "O 93%; stretches Nb–O"}, {"frequency_cm-1": 518, "symmetry": "A′", "area_percent_of_strongest": null, "kinetic_energy_and_motion": "O 53%, Nb 26%, Ti 21%"}, {"frequency_cm-1": 549, "symmetry": "A″", "area_percent_of_strongest": null, "kinetic_energy_and_motion": "O 95%; stretches Nb–O"}, {"frequency_cm-1": 556, "symmetry": "A″", "area_percent_of_strongest": null, "kinetic_energy_and_motion": "O 97%; stretches Nb–O"}, {"frequency_cm-1": 617, "symmetry": "A′", "area_percent_of_strongest": null, "kinetic_energy_and_motion": "O 83%; stretches Ti–O and Nb–O"}, {"frequency_cm-1": 636, "symmetry": "A″", "area_percent_of_strongest": null, "kinetic_energy_and_motion": "O 98%; stretches Nb–O"}, {"frequency_cm-1": 642, "symmetry": "A″", "area_percent_of_strongest": null, "kinetic_energy_and_motion": "O 98%; stretches Nb–O"}, {"frequency_cm-1": 666, "symmetry": "A′", "area_percent_of_strongest": null, "kinetic_energy_and_motion": "O 85%; stretches Nb–O"}, {"frequency_cm-1": 675, "symmetry": "A″", "area_percent_of_strongest": null, "kinetic_energy_and_motion": "O 97%; stretches Nb–O"}, {"frequency_cm-1": 707, "symmetry": "A′", "area_percent_of_strongest": null, "kinetic_energy_and_motion": "O 88%; stretches Nb–O"}, {"frequency_cm-1": 749, "symmetry": "A′", "area_percent_of_strongest": null, "kinetic_energy_and_motion": "O 86%; stretches Nb–O"}, {"frequency_cm-1": 790, "symmetry": "A′", "area_percent_of_strongest": null, "kinetic_energy_and_motion": "O 88%; stretches Nb–O"}, {"frequency_cm-1": 813, "symmetry": "A′", "area_percent_of_strongest": null, "kinetic_energy_and_motion": "O 90%; stretches Nb–O"}, {"frequency_cm-1": 839, "symmetry": "A′", "area_percent_of_strongest": null, "kinetic_energy_and_motion": "O 92%; stretches Nb–O"}, {"frequency_cm-1": 885, "symmetry": "A′", "area_percent_of_strongest": null, "kinetic_energy_and_motion": "O 94%; stretches Nb–O"}, {"frequency_cm-1": 924, "symmetry": "A′", "area_percent_of_strongest": null, "kinetic_energy_and_motion": "O 94%; stretches Nb–O"}, {"frequency_cm-1": 967, "symmetry": "A′", "area_percent_of_strongest": null, "kinetic_energy_and_motion": "O 91%; stretches Nb–O"}, {"frequency_cm-1": 1003, "symmetry": "A′", "area_percent_of_strongest": null, "kinetic_energy_and_motion": "O 89%; stretches Nb–O"}, {"frequency_cm-1": 1038, "symmetry": "A′", "area_percent_of_strongest": null, "kinetic_energy_and_motion": "O 91%; stretches Nb–O"}], "optical_modes_by_where_symmetry_allows_them": {"Raman and infrared": "58A′ + 29A″"}, "mean_electronic_permittivity": 5.14}, "structure": {"cell": {"a": 20.539, "b": 3.77, "c": 12.015, "beta": 120.13}, "sites": [["Ti", "2a", 0, 0, 0], ["Ti", "2a", 0.0789, 0, 0.6451], ["Ti", "2a", 0.2908, 0, 0.3643], ["Nb", "2a", 0.11, 0, 0.3649], ["Nb", "2a", 0.1818, 0, 0.0055], ["Nb", "2a", 0.7069, 0, 0.6413], ["Nb", "2a", 0.8213, 0, 0.0083], ["Nb", "2a", 0.892, 0, 0.6343], ["Nb", "2a", 0.9248, 0, 0.3746], ["O", "2a", 0.0259, 0, 0.4222], ["O", "2a", 0.048, 0, 0.1972], ["O", "2a", 0.0995, 0, 0.0188], ["O", "2a", 0.1261, 0, 0.815], ["O", "2a", 0.1736, 0, 0.6023], ["O", "2a", 0.2067, 0, 0.3805], ["O", "2a", 0.2504, 0, 0.1974], ["O", "2a", 0.2936, 0, 1.003], ["O", "2a", 0.3708, 0, 0.5817], ["O", "2a", 0.4037, 0, 0.3845], ["O", "2a", 0.4991, 0, -0.0004], ["O", "2a", 0.598, 0, 0.6291], ["O", "2a", 0.6261, 0, 0.4234], ["O", "2a", 0.7103, 0, 0.0074], ["O", "2a", 0.7526, 0, 0.8136], ["O", "2a", 0.7898, 0, 0.6196], ["O", "2a", 0.8264, 0, 0.4044], ["O", "2a", 0.8776, 0, 0.1976], ["O", "2a", 0.9014, 0, 0.9899], ["O", "2a", 0.9494, 0, 0.8037], ["O", "2a", 0.9754, 0, 0.5872]], "relaxed_in": "r²SCAN", "starting_structure": "a calculated one from the Materials Project"}, "ground_state": {"method": "r²SCAN", "program": "dft", "energy_above_hull_meV_per_atom": 24, "magnetic_order": "none"}, "notes_on_the_results": {"notes": ["By the unsettled areas, the line of largest area above 50 cm⁻¹, at 1003 cm⁻¹ and of symmetry A′, has an efficiency of 353 × 10⁻⁹ per cm and steradian, and 10% of the area of all the transverse lines above 50 cm⁻¹. Together, they have 3421 × 10⁻⁹ per cm and steradian.", "No strongest line or area counts as a value, since the structure is unstable as calculated.", "In the vibration at 1003 cm⁻¹, with the largest move of an atom taken as 0.1 Å, the first-order changes of length include −0.06 to +0.10 Å for Ti–O (1.74 to 2.06 Å long, and changing most at 2.06) and −0.12 to +0.07 Å for Nb–O (1.76 to 2.06 Å long, and changing most at 1.76).", "For the three strongest lines by the unsettled areas, the sites with at least 15% of the kinetic energy are: O2 (28%) and O20 (21%) in the A′ line at 1003 cm⁻¹; Nb6 (30%) and Nb5 (17%) in the A″ line at 113 cm⁻¹; O14 (34%) and O8 (33%) in the A″ line at 642 cm⁻¹. An element's sites are numbered in the structure's order.", "With a least direct gap of only 1.90 eV in r²SCAN, the Raman strengths are rough, and in our test a gap of 1.2 eV gave ZnO the wrong strongest line. They grow fast as a gap narrows, so any error in the gap shows in them, and a laser of 2.33 eV that is near the real gap, or above it, gives other strengths, by resonance.", "An imaginary frequency means that in r²SCAN the crystal would distort along that vibration. Moving the atoms along the vibration at 396i cm⁻¹ would lower the space group to P1.", "The remaining notes are on the crystal's structure and ground state.", "Another structure of this formula, one from the Materials Project in space group P1, lies 19 meV per atom below the crystal."]}, "run_times": {"this_property": ["r²SCAN DFPT Γ-point phonons, permittivity and Born charges with their ground state (30 atoms, 48 k-points, further k-points of its own for the field's response): 3.2 min on 16 vCPUs (AMD EPYC).", "r²SCAN DFPT Raman tensors and χ⁽²⁾ with their ground state (30 atoms, 24 k-points, 81-point k-mesh for the density and further k-points of its own for the field's response): 9.8 min on 16 vCPUs (AMD EPYC).", "Together these used 3.5 vCPU-hours."]}}